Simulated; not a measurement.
{"formula": "TiV2B", "space_group": "Cmcm", "property": "orbital make-up of the electronic states", "method": {"name": "r²SCAN, with Löwdin's projections of the states", "program": "our DFT code", "known_error": "In our tests on 61 crystals, our DFT code and VASP agreed within 0.05 eV on a centre and 1 point on a share nine times in ten, but another choice of orbitals often changes a share by 10 to 60% of itself, and typically moves a centre by 0.1 eV, or by 0.3 for an early metal's d and 0.7 for a metal's p."}, "notes": ["Our DFT code projects the states on free atoms' orbitals, made orthogonal by Löwdin's method, and our own script averages over energy, so counts and shares are approximate.", "A shell's centre is the mean energy of the middle 80% of its filled states, over all its element's atoms, and its marks are the means around their 10% and 90% points. Its count includes its share of the bonds, so a formally empty shell has one too.", "Energies are from the Fermi level, and states are counted down to −17 eV. A shell may have gaps between its marks, so its centre is a mean and needn't be a level. Weight in a distant band can pull a mark far out, and the centre too.", "Densities of states are of both spins, and are converged to about 5%, except beside narrow peaks and in dips. Those at the Fermi level are averaged over about 0.1 eV, so beside a steep edge they take in its tail.", "The rest of the states lies in shells that aren't named, such as most elements' outer s, or in no orbital, as between the atoms. Most metals' empty p shells aren't projected on, so their neighbours' counts and shares take in part of that weight."], "values": {"filled_shells": {"Ti 3d": {"electrons_per_atom": 2.9, "centre_eV": -1.3, "lower_mark_eV": -3.8, "upper_mark_eV": -0.2}, "V 3d": {"electrons_per_atom": 3.9, "centre_eV": -1.43, "lower_mark_eV": -3.7, "upper_mark_eV": -0.3}, "B 2p": {"electrons_per_atom": 2.8, "centre_eV": -2.63, "lower_mark_eV": -4.3, "upper_mark_eV": -0.8}}, "states_at_the_fermi_level_per_eV_per_atom": 0.84, "mean_states_per_eV_per_atom_in_ranges_from_the_fermi_level": {"−1.5 to 0 eV": 1.3, "−0.3 to 0 eV": 1.33, "0 to 0.3 eV": 0.59, "0 to 1.5 eV": 0.7}, "shares_at_the_fermi_level_percent": {"V 3d": 59, "Ti 3d": 27, "B 2p": 5, "the rest": 9}, "states_at_the_fermi_level_per_eV_per_atom_of_its_element": {"Ti 3d": 0.89, "V 3d": 0.99, "B 2p": 0.18}}, "structure": {"cell": {"a": 3.163, "b": 8.903, "c": 6.92}, "sites": [["Ti", "4c", 0, 0.0613, 0.25], ["V", "8f", 0, 0.3534, 0.051], ["B", "4c", 0, 0.7693, 0.25]], "relaxed_in": "r²SCAN", "starting_structure": "a calculated one from the Alexandria database"}, "ground_state": {"method": "r²SCAN", "program": "our DFT code", "energy_above_hull_meV_per_atom": 96, "magnetic_order": "none"}, "notes_on_the_results": {"notes": ["Within 1.5 eV of the Fermi level the density of states, per eV and atom and averaged over about 0.1 eV, is highest (1.54) at −0.25 eV. It stays above half of that from −1.78 to +0.03 eV, which reaches beyond those 1.5 eV. Within 1.5 eV of the Fermi level it is lowest (0.45) at +0.30 eV."]}, "run_times": {"this_property": ["Our DFT code, r²SCAN single point with density of states (8 atoms, 720 k-points, 4,840-point k-mesh for the density of states): 22 s on 16 vCPUs (AMD EPYC)."]}}